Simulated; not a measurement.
{"property": "how strain changes a hop's barrier", "host": "4H-SiC", "formula": "SiC", "defect": "an interstitial Zr", "symbol": "Zr_i", "method": "Plane-wave PAW DFT, in a supercell of 160 sites with one k-point away from Γ, Gaussian smearing of 0.01 eV and no symmetry, at 0 K and without vibrations, dispersion or spin–orbit coupling. The starts are the lowest form and the highest saddle of the lowest path for long-range travel that a search with elastic bands had found in r²SCAN, without strain and with an older build. r²SCAN relaxed the atoms to 0.005 eV/Å without strain, and to 0.01 at each strain of the series. The saddle, to twice those forces, came from a minimum-mode search that tested its curvature and order once but not its ends, and was mostly followed by relaxations across that mode and our own Newton steps along it. HSE06 and PBEsol each moved the atoms again, without strain. Each method has its own lattice and elastic constants, and its cutoff's middle is 450 eV in r²SCAN, 390 eV in HSE06 and 390 eV in PBEsol. Each relaxed cell was searched for lower electronic states. A strained one starts from the unstrained structure and magnetic order, so another form may come lower under strain. Dipoles come from the stress less the perfect supercell's, averaged over the defect's own symmetry. Charged formation energies have Kumagai and Oba's correction, with r²SCAN's static permittivity and its slope in the strain. Their dipoles take the band edge's own slope, in place of the program's estimated offset. A barrier is a plain difference of energies.", "known_error": "This kind missed its check against measurements. The main methods missed five measured migration volumes, all small, by 93% of their mean size on average. Only one was in a host with a gap, germanium, where r²SCAN has the right sign but over twice the size. No saddle's anisotropy was checked. A migration volume can depend on the supercell's size, mostly in oxides and Ge. In r²SCAN a larger supercell changed 13 of 77 migration volumes by over 10% and 0.5 Å³, with a median of 19% among those. Ten of them were among the 32 in oxides, and two among the five in Ge.", "definitions": "Strain and stress are positive in tension. The conventional cell's a lies along x and its b in the plane of x and y, and tensors are listed as xx, yy, zz, yz, xz and xy. The elastic dipole is minus the formation energy's slope in the strain, with the atoms' chemical potentials fixed. The relaxation volume is that energy's slope in the pressure, where 1 Å³ is 6.24 meV/GPa. It's the crystal's change of volume at a fixed number of sites. An atom's listed neighbours are only its nearest, and may leave out bonds that are over about a tenth longer. A charged defect's values depend on where its electrons go, and have the Fermi level tied to the valence band's top unless they name the conduction band. Where a strain splits either edge, dipoles and slopes take its mean. The barrier is the saddle's energy over the lowest form's, which needn't lie beside it, and leaves out the defect's formation. The migration dipole is the saddle's less the mean over the lowest form's orientations, and a positive migration volume means that pressure raises the barrier. Under biaxial strain the crystal is a film on the named plane with a free face, and under uniaxial stress a bar along the named direction with free sides, both by linear elasticity. Slopes are for the printed orientation under each equivalent plane or direction. The series takes at each sign the one that lowers the energy most, as if the defect could turn, and does so for the form and the saddle separately, so it gives the easiest copy of this hop, which needn't be enough for long-range travel. The barrier's slopes hold only while a strain splits the lowest form's orientations by less than kT.", "notes": ["This charge needn't be the stable one at a given Fermi level.", "Without strain, one such path runs only within one plane, or any equivalent one, and the search found none as low that spreads further."], "host_crystal": {"space_group": "P6_3mc", "a_b_c_Å": {"r²SCAN": [3.078, 3.078, 10.077], "HSE06": [3.073, 3.073, 10.056], "PBEsol": [3.078, 3.078, 10.075]}, "volume_per_atom_Å3": {"r²SCAN": 10.33, "HSE06": 10.28, "PBEsol": 10.33}, "bulk_modulus_GPa": {"r²SCAN": 227, "HSE06": 233, "PBEsol": 222}, "elastic_constants_in_r²SCAN_GPa": {"C11": 524, "C12": 108, "C13": 51, "C33": 573, "C44": 172, "C66": 208}, "band_gap_eV": {"r²SCAN": 2.61, "HSE06": 3.15, "PBEsol": 2.12}, "gap_under_pressure_meV_per_GPa": {"r²SCAN": 2.2, "HSE06": 2.4, "PBEsol": 1.1}}, "lowest_form": {"charge": 4, "net_spin_μB": 0, "structure_in_r²SCAN": {"point_group_within_0.1_Å": "3m", "in_words": "One Zr lies between the sites, with 3 C at 2.07 Å, 3 Si at 2.38 to 2.39 Å, 3 C at 2.45 Å and 3 Si at 2.55 Å. The host's other largest moves are Si by 0.34 Å, Si by 0.34 Å and Si by 0.34 Å.", "nearest_atoms_Å": ["Zr 0.00 0.00 0.00", "C 0.00 -1.86 0.90", "C -1.61 0.93 0.90", "C 1.62 0.93 0.90", "Si -1.73 1.00 -1.30", "Si 1.74 1.00 -1.29", "Si 0.00 -2.00 -1.30", "C 0.00 1.77 -1.69", "C -1.53 -0.89 -1.69", "C 1.54 -0.89 -1.69", "Si 0.01 1.96 1.63", "Si -1.70 -0.98 1.63", "Si 1.70 -0.98 1.63"]}, "Bader_charges_and_volumes_in_r²SCAN": "Zr +1.77 e and 9.6 Å³; the perfect host's C -2.89 e and 16.4 Å³; the perfect host's Si +2.89 e and 4.2 Å³", "elastic_dipole_eV": {"r²SCAN": [37.6, 37.6, 19.6, 0.0, 0.0, 0.0], "HSE06": [36.7, 36.7, 18.2, 0.0, 0.0, 0.0], "PBEsol": [36.6, 36.6, 16.8, 0.0, 0.0, 0.0]}, "relaxation_volume_Å3": {"r²SCAN": 22.3, "HSE06": 21.0, "PBEsol": 21.6}, "relaxation_volume_with_the_Fermi_level_at_the_conduction_band_Å3": {"r²SCAN": 23.7, "HSE06": 22.5, "PBEsol": 22.3}}, "saddle": {"charge": 4, "net_spin_μB": 0, "structure_in_r²SCAN": {"point_group_within_0.1_Å": "1", "in_words": "One Zr lies between the sites, with 1 C at 1.98 Å, 4 C at 2.15 to 2.39 Å, 5 Si at 2.44 to 2.65 Å and 1 C at 2.75 Å. One Si lies between the sites, with 2 C at 1.74 to 1.79 Å, 1 C at 2.01 Å and 2 Si at 2.30 to 2.34 Å. A site of Si, which in the perfect crystal has 4 neighbours at a mean 1.89 Å, is empty, with 4 C at 2.01 to 2.22 Å from its middle. The host's other largest moves are C by 0.34 Å.", "nearest_atoms_Å": ["Si 0.35 -0.78 -1.03", "Zr -0.69 0.72 0.89", "C 2.03 -0.93 -0.59", "C -1.38 -0.92 -0.60", "C 0.40 0.00 2.37", "C 0.33 -1.63 -2.85", "C 0.30 1.91 -0.62", "C -1.16 2.68 1.99", "Si 2.10 -0.80 -2.54", "Si -1.41 -0.80 -2.57", "C -2.69 0.03 1.99", "Si -1.27 2.92 -0.02", "Si -2.97 0.03 0.05", "Si 0.46 1.90 2.86", "Si -1.20 -0.96 2.83", "C -2.77 1.84 -0.52"]}, "Bader_charges_and_volumes_in_r²SCAN": "Zr +1.94 e and 10.4 Å³; Si +2.61 e and 5.4 Å³", "elastic_dipole_eV": {"r²SCAN": [37.8, 30.4, 22.9, -8.0, 6.4, -0.8], "HSE06": [37.4, 29.2, 21.5, -7.9, 6.4, -0.7], "PBEsol": [37.4, 29.4, 19.7, -7.5, 6.3, -0.7]}, "relaxation_volume_Å3": {"r²SCAN": 21.4, "HSE06": 20.2, "PBEsol": 20.8}, "relaxation_volume_with_the_Fermi_level_at_the_conduction_band_Å3": {"r²SCAN": 22.8, "HSE06": 21.7, "PBEsol": 21.5}}, "hop": {"largest_moves_between_its_ends": "Si by (0.2, 1.6, 1.0) Å and Zr by (-1.0, 0.5, 0.7) Å", "barrier_eV": {"r²SCAN": 1.86, "HSE06": 1.95, "PBEsol": 1.83}, "migration_dipole_eV": {"r²SCAN": [0.3, -7.2, 3.4, -8.0, 6.4, -0.8], "HSE06": [0.8, -7.5, 3.5, -7.9, 6.4, -0.7], "PBEsol": [1.0, -7.1, 3.0, -7.5, 6.3, -0.7]}, "migration_volume_Å3": {"r²SCAN": -0.8, "HSE06": -0.7, "PBEsol": -0.7}, "slopes_of_the_barrier": {"meV_per_%_of_biaxial_strain": {"(0 0 1)": {"r²SCAN": 75, "HSE06": 74, "PBEsol": 67}}, "meV_per_%_of_strain_under_uniaxial_stress": {"[1 0 0]": {"r²SCAN": -15, "HSE06": -21, "PBEsol": -23}, "[1 1 0]": {"r²SCAN": 61, "HSE06": 62, "PBEsol": 58}, "[0 1 0]": {"r²SCAN": 44, "HSE06": 46, "PBEsol": 44}}}, "classical_rates_with_an_assumed_prefactor_of_1e13_per_s": {"at_400_°C": {"log10_of_hops_per_s": {"r²SCAN": -1.0, "HSE06": -1.6, "PBEsol": -0.7}, "factor_at_1_GPa_of_pressure": {"r²SCAN": 1.1, "HSE06": 1.1, "PBEsol": 1.1}, "range_of_the_methods_in_decades": 0.9}, "at_1000_°C": {"log10_of_hops_per_s": {"r²SCAN": 5.6, "HSE06": 5.3, "PBEsol": 5.7}, "factor_at_1_GPa_of_pressure": {"r²SCAN": 1.0, "HSE06": 1.0, "PBEsol": 1.0}, "range_of_the_methods_in_decades": 0.5}}}, "agreement_of_the_methods": "Each of the defect's volumes and slopes has 3 methods. Of the 9 that aren't close to zero, they agree on every sign, and their range is a median 6% of the largest size.", "series_in_r²SCAN": {"hydrostatic_pressure": {"volume_change_%": [-1.5, 0.0, 1.5], "pressure_GPa": [3.51, 0.0, -3.3], "lowest_form": {"mean_distance_from_Zr_to_its_3_nearest_C_Å": [2.06, 2.067, 2.075]}, "saddle": {"mean_distance_from_Zr_to_its_2_nearest_C_Å": [2.056, 2.065, 2.074]}, "barrier_eV": [1.846, 1.865, 1.88]}, "biaxial_strain_on_(0 0 1)": {"strain_%": [-2.0, -1.0, 0.0, 1.0, 2.0], "stress_GPa": [-13.58, -6.51, 0.0, 5.98, 11.45], "volume_change_per_unit_strain": 1.82, "lowest_form": {"mean_distance_from_Zr_to_its_3_nearest_C_Å": [2.044, 2.056, 2.067, 2.08, 2.092]}, "saddle": {"mean_distance_from_Zr_to_its_2_nearest_C_Å": [2.046, 2.055, 2.065, 2.076, 2.088]}, "barrier_eV": [1.664, 1.777, 1.865, 1.928, 1.97]}, "uniaxial_stress_along_[1 0 0]_unless_another_is_named": {"strain_%": [-1.0, 0.0, 1.0], "stress_GPa": [-5.12, 0.0, 4.86], "volume_change_per_unit_strain": 0.73, "lowest_form": {"mean_distance_from_Zr_to_its_3_nearest_C_Å": [2.063, 2.067, 2.072]}, "saddle": {"direction": ["[1 1 0]", null, "[1 0 0]"], "mean_distance_from_Zr_to_its_2_nearest_C_Å": [2.059, 2.065, 2.07]}, "barrier_eV": [1.799, 1.865, 1.85]}}, "run_times": ["r²SCAN relaxation and search for lower states of the perfect supercell, in the DFT code (160 atoms): 68 s on 8 vCPUs (AMD EPYC).", "r²SCAN relaxation and search for lower states, in the DFT code (161 atoms): 83 s on 8 vCPUs (AMD EPYC).", "r²SCAN relaxations and searches for lower states under strain of the perfect supercell, in the DFT code, 4 runs (160 atoms): 89 to 167 s each on 8 vCPUs (AMD EPYC).", "r²SCAN relaxations and searches for lower states under strain, in the DFT code (161 atoms): 653 s on 8 vCPUs (AMD EPYC).", "r²SCAN saddle search and search for lower states, in the DFT code (161 atoms): 331 s on 8 vCPUs (AMD EPYC).", "r²SCAN saddle searches and searches for lower states under strain, in the DFT code (161 atoms): 904 s on 8 vCPUs (Intel Xeon).", "HSE06 relaxation and search for lower states of the perfect supercell, in the DFT code (160 atoms): 23 s on one H100.", "HSE06 relaxation and search for lower states, in the DFT code (161 atoms): 18 s on one H200.", "HSE06 saddle search and search for lower states, in the DFT code (161 atoms): 36 s on one H200.", "PBEsol relaxation and search for lower states of the perfect supercell, in the DFT code (160 atoms): 33 s on 8 vCPUs (AMD EPYC).", "PBEsol relaxation and search for lower states, in the DFT code (161 atoms): 40 s on 8 vCPUs (AMD EPYC).", "PBEsol saddle search and search for lower states, in the DFT code (161 atoms): 161 s on 8 vCPUs (Intel Xeon)."]}